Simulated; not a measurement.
{"formula": "CoNiSi", "space_group": "Pnma", "property": "a calculation that gave no result", "of": {"calculation": "magnetocrystalline anisotropy", "settings": {"functional": "r2SCAN", "self-consistent": false}}, "method": {"name": "magnetocrystalline anisotropy, for the crystal as relaxed in r²SCAN", "program": "dft"}, "notes": ["The remaining notes are on the crystal's structure and ground state.", "A crystal with this formula and space group has been made, but this one began from another, predicted structure, and needn't have the same arrangement of atoms.", "r²SCAN puts the magnetic metals Cr, Fe and Co too low in energy beside many of their compounds, so one that has been made can seem unstable, most of all where that element is among its competing phases.", "r²SCAN can give a metal moments that are too large, or that the real one lacks, and can choose the wrong order."], "caution": "The crystal's structure or ground state is in some doubt; see the notes after the results.", "structure": {"cell": {"a": 6.46, "b": 2.621, "c": 7.524}, "sites": [["Co", "4c", 0.1181, 0.25, 0.0959], ["Ni", "4c", 0.0485, 0.25, 0.6457], ["Si", "4c", 0.2597, 0.25, 0.37]], "relaxed_in": "r²SCAN", "starting_structure": "a calculated one from the Alexandria database"}, "ground_state": {"method": "r²SCAN", "program": "dft", "energy_above_hull_meV_per_atom": 71, "magnetic_order": "ferromagnetic", "kind_of_order_is_decided_in_this_method": false}, "notes_on_the_results": {"notes": ["The anisotropy is not settled, since the spins' response to spin–orbit coupling comes out unstable. An unstable response may be the method's fault, or the calculated collinear order may be no minimum.", "The remaining notes are on the crystal's structure and ground state.", "Another structure of this formula, one from the Materials Project in space group Pnma too but with its atoms arranged differently, lies 65 meV per atom below the crystal.", "The magnetic order is undecided, since the lowest states are too close to rank with confidence."]}, "run_times": {"this_calculation": ["r²SCAN single point with force-theorem magnetic anisotropy, stopped by an error, 3 runs (12 atoms, 324 k-points, spin-polarised): 49 to 91 s each on 16 vCPUs, summing to 3.3 min."]}}